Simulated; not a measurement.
{"formula": "Zr2CrRh", "space_group": "P4/mmm", "property": "relaxed structure and formation energy", "method": {"name": "r²SCAN", "program": "dft", "known_error": "On magnetic metals in our tests, it missed measured formation enthalpies by 0.08 eV per atom and volumes by 2% on average. Its competing phases and elements may have used any of our builds. Put on one zero, their energies agreed within 0.13 meV per atom in nine of ten, but about one magnetic run in fifty ended in another state."}, "notes": ["A learned potential took the relaxation's first steps, and DFT finished it. No distortion of lower symmetry was looked for, except any that an order of spins or orbitals brings, so the crystal may be unstable against one.", "The hull is built from a list of measured and predicted phases of these elements, in the same method. Most of those were relaxed by a learned potential and then loosely by DFT, which in a few left the potential's cell as it was.", "In our tests the cohesive energies of 22 transition metals missed by 0.4 eV per atom on average, and a compound carries its elements' errors in proportion.", "The states at the Fermi level are averaged over about 0.1 eV.", "The formation energy is relative to ω-Zr (lower in r²SCAN than its usual form), antiferromagnetic bcc Cr and fcc Rh.", "Our list of phases has no other structure of this formula, so none was compared.", "r²SCAN puts the magnetic metals Cr, Fe and Co too low in energy beside many of their compounds, so one that has been made can seem unstable, most of all where that element is among its competing phases. In our tests, the formation energies of CoSb, Co₂P, Zr₂Co, HfCo₂, FeGe, FeSi and Cr₃Si lay about 0.1 to 0.2 eV per atom above measured ones, but those of Pt's alloys with Cr or Fe (CrPt₃, FePt, FePt₃ and Fe₃Pt) lay about as far below.", "r²SCAN can give a metal moments that are too large, or that the real one lacks, and can choose the wrong order."], "values": {"formation_energy_eV_per_atom": -0.357, "energy_above_hull_meV_per_atom": 86, "cohesive_energy_eV_per_atom": 5.43, "band_gap_eV": 0.0, "states_at_fermi_level_per_eV_per_atom": 0.41, "unenhanced_sommerfeld_coefficient_mJ_per_K2_per_mol_of_atoms": 0.96, "density_g_per_cm3": 7.99, "volume_Å3_per_atom": 17.53, "magnetic_order": "antiferromagnetic", "kind_of_order_is_decided_in_this_method": true, "net_moment_μB_per_formula_unit": 0.0, "dimensions_of_bonding": 3, "is_polar": false, "nearest_neighbours_Å": {"Zr–Rh": 2.83, "Zr–Cr": 2.84}, "neighbours": {"Zr": "4 Rh at 2.83 Å, 4 Cr at 2.84 Å and 6 Zr (4 at 3.26, 1 at 3.29 and 1 at 3.30 Å)", "Cr": "8 Zr at 2.84 Å, 4 Cr at 3.26 Å and 2 Rh at 3.30 Å", "Rh": "8 Zr at 2.83 Å, 4 Rh at 3.26 Å and 2 Cr at 3.30 Å"}, "lowest_mixture_of_other_formulas": [{"formula": "Zr2Rh", "space_group": "I4/mmm", "share_of_atoms": 0.75, "formation_energy_eV_per_atom": -0.591, "structure_is_by_analogy": true}, {"formula": "Cr", "share_of_atoms": 0.25}], "energy_above_that_mixture_meV_per_atom": 86}, "structure": {"cell": {"a": 3.261, "c": 6.594}, "sites": [["Zr", "2g", 0, 0, 0.2506], ["Cr", "1c", 0.5, 0.5, 0], ["Rh", "1d", 0.5, 0.5, 0.5]], "relaxed_in": "r²SCAN", "before_relaxation": {"source": "a calculated one from the Alexandria database", "space_group": "P4/mmm", "cell": {"a": 3.265, "c": 6.569}, "sites": [["Zr", "2g", 0, 0, 0.2445], ["Cr", "1c", 0.5, 0.5, 0], ["Rh", "1d", 0.5, 0.5, 0.5]]}}, "notes_on_the_results": {"notes": ["The Zr₂Rh in the mixture lies 7 meV per atom below a measured form, which is in space group I4/mcm (COD 1524522)."]}, "run_times": {"relaxation_and_ground_state": ["The learned potential PET-OMat, first guess at the structure, which DFT may not use (4 atoms): 13 s on 4 vCPUs (AMD EPYC).", "r²SCAN single point, 13 runs: from 4 s (4 atoms, 128 k-points, spin-polarised) to 64 s (8 atoms, 256 k-points, spin-polarised, light settings) on 4 vCPUs, summing to 5.2 min.", "r²SCAN single point, 3 runs (spin-polarised): from 10 s (16 atoms, 128 k-points, light settings) to 19 s (8 atoms, 1,536 k-points) on 16 vCPUs (Intel Xeon), summing to 47 s.", "r²SCAN relaxation (4 atoms, 512 k-points, spin-polarised, 5 steps): 30 s on 4 vCPUs (Intel Xeon).", "r²SCAN relaxation, 7 runs (spin-polarised): from 8 s (8 atoms, 256 k-points, 2 steps) to 58 s (8 atoms, 256 k-points, 11 steps) on 16 vCPUs, summing to 2.9 min.", "r²SCAN single point, 2 runs (4 atoms, spin-polarised, light settings): 11 s (384 k-points) and 26 s (400 k-points) on 4 vCPUs.", "r²SCAN single point with band energies (8 atoms, 1,536 k-points, bands at 169 k-points, spin-polarised): 17 s on 16 vCPUs (AMD EPYC).", "Together these used 90 vCPU-minutes."]}}